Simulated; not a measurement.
{"formula": "Sr3Pd5Al6", "space_group": "Pmmn", "property": "electric field gradients and quadrupole couplings", "method": {"name": "r²SCAN", "program": "our DFT code", "known_error": "In our tests on 74 crystals, 83 quadrupole couplings of various elements lay typically 10% from the measured ones, and within 25% four times in five, though small ones can be far off."}, "notes": ["The gradients are for atoms at rest. Vzz is the tensor's principal value of largest size. A coupling is the size of eQVzz/h, for the isotope's tabulated quadrupole moment Q (Stone, IAEA, INDC(NDS)-0833, 2021). A site's number counts its element's sites in the structure's order."], "caution": "Some of these results are doubtful; see the notes after them.", "structure": {"origin_choice": 2, "cell": {"a": 4.229, "b": 12.861, "c": 10.727}, "sites": [["Sr", "2a", 0.25, 0.25, 0.2381], ["Sr", "4e", 0.25, 0.5903, 0.2507], ["Pd", "2a", 0.25, 0.25, 0.6076], ["Pd", "4e", 0.25, 0.1393, 0.9751], ["Pd", "4e", 0.25, 0.5777, 0.6441], ["Al", "2b", 0.25, 0.75, 0.0114], ["Al", "2b", 0.25, 0.75, 0.5166], ["Al", "4e", 0.25, 0.079, 0.492], ["Al", "4e", 0.25, 0.554, 0.9221]], "relaxed_in": "r²SCAN", "starting_structure": "a calculated one from the Alexandria database"}, "values": {"sites": {"Sr1": {"Vzz_1e21_V_per_m2": 1.43, "asymmetry": 0.96, "isotope": "87Sr", "quadrupole_coupling_size_MHz": 10.6, "highest_NQR_line_MHz": 1.62}, "Sr2": {"Vzz_1e21_V_per_m2": 2.43, "asymmetry": 0.83, "isotope": "87Sr", "quadrupole_coupling_size_MHz": 18.0, "highest_NQR_line_MHz": 2.82}, "Pd1": {"Vzz_1e21_V_per_m2": 4.45, "asymmetry": 0.12, "isotope": "105Pd", "quadrupole_coupling_size_MHz": 71.0, "highest_NQR_line_MHz": 21.2}, "Pd2": {"Vzz_1e21_V_per_m2": 10.8, "asymmetry": 0.49, "isotope": "105Pd", "quadrupole_coupling_size_MHz": 172, "highest_NQR_line_MHz": 49.6}, "Pd3": {"Vzz_1e21_V_per_m2": -3.22, "asymmetry": 0.38, "isotope": "105Pd", "quadrupole_coupling_size_MHz": 51.3, "highest_NQR_line_MHz": 15.0}, "Al1": {"Vzz_1e21_V_per_m2": 4.69, "asymmetry": 0.29, "Vzz_axis": "along c", "isotope": "27Al", "quadrupole_coupling_size_MHz": 16.6, "highest_NQR_line_MHz": 4.9}, "Al2": {"Vzz_1e21_V_per_m2": -1.24, "asymmetry": 0.46, "Vzz_axis": "along c", "isotope": "27Al", "quadrupole_coupling_size_MHz": 4.41, "highest_NQR_line_MHz": 1.27}, "Al3": {"Vzz_1e21_V_per_m2": -1.06, "asymmetry": 0.1, "Vzz_axis": "along c", "isotope": "27Al", "quadrupole_coupling_size_MHz": 3.75, "highest_NQR_line_MHz": 1.12}, "Al4": {"Vzz_1e21_V_per_m2": -1.88, "asymmetry": 0.09, "Vzz_axis": "towards a neighbouring Al", "isotope": "27Al", "quadrupole_coupling_size_MHz": 6.68, "highest_NQR_line_MHz": 2.0}}}, "ground_state": {"method": "r²SCAN", "program": "our DFT code", "energy_above_hull_meV_per_atom": 64, "magnetic_order": "none"}, "notes_on_the_results": {"notes": ["By Löwdin's projections, Al1's p orbital along the axis of Vzz holds 0.65 electrons, and the two across it 0.81 each on average; Al2's p orbital along the axis of Vzz holds 0.82 electrons, and the two across it 0.65 each on average; Al4's p orbital along the axis of Vzz holds 0.78 electrons, and the two across it 0.71 each on average. These counts move charge from anions to cations, so they compare only between sites with like neighbours, and to about 0.03 electron. In our tests an imbalance of under 0.2 electron followed the gradient poorly.", "The gradient at Pd1, Pd2 and Pd3 is what is left of large parts that cancel. In our repeats of gradients over 0.3 × 10²¹ V/m² that passed our other checks, our DFT code's and VASP's sizes differed by over a quarter at 3 of 36 sites of Pd and 12 of 55 of Pt.", "At Sr1, Sr2, Pd1, Pd2 and Pd3, a coarser mesh of k-points may change the gradient by up to a quarter, or by 0.04 × 10²¹ V/m² where it is small.", "Where the asymmetry is near 1, Vzz's sign and axis say little."]}, "run_times": {"this_property": ["Our DFT code, r²SCAN single point with electric field gradients, 2 runs (28 atoms): 14 s (180 k-points) and 20 s (96 k-points) on 16 vCPUs.", "Our DFT code, r²SCAN single point (28 atoms, 162 k-points): 52 s on 16 vCPUs (Intel Xeon).", "Together these used 23 vCPU-minutes."]}}